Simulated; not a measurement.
{"formula": "K3Ca2VF9", "space_group": "P-3m1", "property": "orbital make-up of the electronic states", "method": {"name": "r²SCAN+U (U = 1 eV on V), with Löwdin's projections of the states", "program": "our DFT code", "known_error": "In our tests on eleven compounds of Cr to Ni, VASP's U, which acts on other orbitals than our DFT code's, gave the d states 1 to 9 points more of the valence edge, in one made the lowest empty state another band's, and moved the d states' centre up by up to 0.4 eV and the anion's p down by up to 0.6 in the five where those were compared, while another choice of orbitals often changes a share by 10 to 60% of itself."}, "notes": ["Our DFT code projects the states on free atoms' orbitals, made orthogonal by Löwdin's method, and our own script averages over energy, so counts and shares are approximate.", "A shell's centre is the mean energy of the middle 80% of its filled states, over all its element's atoms, and its marks are the means around their 10% and 90% points. Its count includes its share of the bonds, so a formally empty shell has one too.", "What a shell has below the lowest energy that is counted, as in the 2s bands of N, O and F, is left out, so its count can be short.", "Energies are from the valence-band top, and states are counted down to −12 eV, or −17 for K 3p. A shell may have gaps between its marks, so its centre is a mean and needn't be a level. Weight in a distant band can pull a mark far out, and the centre too.", "The U lowers the filled states of the shell that it acts on and raises the empty ones, so these figures depend on its size.", "The shares of the highest filled and the lowest empty state are means over any states that are degenerate with them. Those within 0.3 eV can differ, since a flatter band nearby can outweigh that state.", "The empty d shell of Ca is projected on for the shares, and not for the counts.", "The d shell of Ca is wide enough to take in part of the neighbours' states, so its weight in the filled states can be too high.", "The remaining notes are on the crystal's structure and ground state.", "In our tests on five chlorides and bromides, the gap in r²SCAN with a U was up to 1.5 eV too narrow. We have tested no fluoride, whose gap may be several eV too narrow.", "r²SCAN+U can choose the wrong magnetic order, or give one to a crystal that really has none."], "caution": "Some of these results are doubtful; see the notes after them.", "structure": {"cell": {"a": 6.101, "c": 7.487}, "sites": [["K", "1a", 0, 0, 0], ["K", "2d", "1/3", "2/3", 0.3389], ["Ca", "2d", "1/3", "2/3", 0.8253], ["V", "1b", 0, 0, 0.5], ["F", "3e", 0.5, 0, 0], ["F", "6i", 0.1612, 0.8388, 0.6576]], "relaxed_in": "r²SCAN+U (U = 1 eV on V)", "starting_structure": "a calculated one from the Alexandria database"}, "values": {"filled_shells": {"K 3p": {"electrons_per_atom": 6.0, "centre_eV": -15.23, "lower_mark_eV": -15.3, "upper_mark_eV": -15.2}, "V 3d": {"electrons_per_atom": 3.4, "centre_eV": -0.82, "lower_mark_eV": -6.7, "upper_mark_eV": 0.0}, "F 2p": {"electrons_per_atom": 5.8, "centre_eV": -6.16, "lower_mark_eV": -6.9, "upper_mark_eV": -5.5}}, "shares_within_0.3_eV_of_the_valence_band_top_percent": {"V 3d": 91, "F 2p": 8, "Ca 3d": 1, "the rest": 1}, "shares_within_0.3_eV_of_the_conduction_band_bottom_percent": {"F 2p": 1, "the rest": 99}, "shares_of_the_highest_filled_state_percent": {"V 3d": 91, "F 2p": 8}, "shares_of_the_lowest_empty_state_percent": {"the rest": 100}, "other_spins_edge_below_the_valence_band_top_eV": 5.28, "other_spins_edge_above_the_conduction_band_bottom_eV": 0.1, "top_and_bottom_have_opposite_spins": false}, "ground_state": {"method": "r²SCAN+U", "program": "our DFT code", "energy_above_hull_meV_per_atom": 23, "magnetic_order": "ferromagnetic", "kind_of_order_is_decided_in_this_method": false}, "notes_on_the_results": {"notes": ["The highest energy at which K 3p holds most of the states is −15.15 eV, and the next band begins 7.60 eV above that.", "The rest of the states lies in shells that aren't named, such as most elements' outer s, or in no orbital, as between the atoms. At the conduction-band bottom it is so large that the named shells are a poor description. Most metals' empty p shells aren't projected on, so their neighbours' counts and shares take in part of that weight.", "The remaining notes are on the crystal's structure and ground state.", "The magnetic order is undecided, since the lowest states are too close to rank with confidence.", "The gap depends on the order: in r²SCAN+U and on the same k-points, another state, with opposed spins and no net moment, has a gap that is 0.05 eV wider."]}, "run_times": {"this_property": ["Our DFT code, r²SCAN+U single point with density of states, 2 runs (15 atoms, 100 k-points, 968-point k-mesh for the density of states, spin-polarised): 36 to 41 s each on 16 vCPUs (Intel Xeon).", "Of these, the runs added for the analysis of the shells (methods run: r²SCAN+U) used 9.6 vCPU-minutes.", "Of these, the runs added for the analysis of the band edges (methods run: r²SCAN+U) used 11 vCPU-minutes.", "A calculation may also rest on runs that weren't added for it."]}}